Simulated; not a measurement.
{"formula": "TaCo", "space_group": "Pnma", "property": "magnetocrystalline anisotropy and orbital moments", "method": {"name": "r²SCAN with spin–orbit coupling, in the projected form, by second variation, summed by tetrahedra, without the spins' canting", "program": "dft", "known_error": "On 20 ferromagnetic metals in our tests, given their measured structures and orders, it had the measured easy direction for 16 and the anisotropy constant within a factor of two for 10, but another order can reverse its sign. r²SCAN has no unique form for spins that can tilt. On 60 random magnets with small cells, in the DFT code but with smearing, older PAW data and coarser k-meshes, the spin–orbit part in its multicollinear form, which we trust less, differed from the projected form's by a median of 21%, and had the other sign for 6."}, "notes": ["In the calculated order, spins are opposed in all of the Co–Co pairs at 2.64 Å and in none at 2.90 Å. The real crystal's pattern can be another.", "With so heavy an element, second variation can be a third off a self-consistent result.", "The anisotropy is for 0 K, and includes the dipolar energy. We haven't tested the orbital moments against measurements.", "The remaining notes are on the crystal's structure and ground state.", "r²SCAN puts the magnetic metals Cr, Fe and Co too low in energy beside many of their compounds, so one that has been made can seem unstable, most of all where that element is among its competing phases.", "r²SCAN can give a metal moments that are too large, or that the real one lacks, and can choose the wrong order."], "values": {"anisotropy_constant_MJ_per_m3": 1.67, "anisotropy_energy_meV_per_magnetic_atom": 0.3, "easy_axis": "b", "hard_axis": "c", "direction_is_clear_of_the_k_point_error": true, "orbital_moments_μB": {"spins along b": {"Ta": 0.005, "Co": 0.074}, "spins along a": {"Ta": -0.006, "Co": 0.058}}}, "structure": {"cell": {"a": 5.403, "b": 4.128, "c": 5.1}, "sites": [["Ta", "4c", 0.1627, 0.25, 0.1316], ["Co", "4c", 0.06, 0.25, 0.6478]], "relaxed_in": "r²SCAN", "starting_structure": "a calculated one from the Alexandria database"}, "ground_state": {"method": "r²SCAN", "program": "dft", "energy_above_hull_meV_per_atom": 69, "magnetic_order": "antiferromagnetic"}, "notes_on_the_results": {"notes": ["Spin–orbit coupling is added to the collinear state by second variation. In r²SCAN the spin moments within atomic spheres are Ta ±0.05, Co ±1.02 μB.", "The easiest direction is b. Spins along a cost 0.296 meV per magnetic atom more, and along c, the hardest, 0.550. The barrier between the first two is K = 1.67 MJ/m³, to within about 0.39 from the k-points and how they are summed.", "In meV per magnetic atom, the energy along a less that along b is made of +0.44 from spin–orbit coupling in second variation with smearing, −0.14 from removing the smearing and −0.01 from the dipolar fields between the atoms (without a sample's shape). Half the change in each element's spin–orbit energy is Ta +0.34, Co +0.12. That splits what two elements cause together equally between them, and would add up to the first part if second order were exact.", "Orbital moments are means over a site's atoms, projected on orthogonalised (Löwdin) atomic orbitals, in second variation, and positive where parallel to the atom's spin.", "The dipolar part is summed over the spin density of the run without spin–orbit coupling. It leaves out each atom's field on itself, taking an atom to be all the points that lie nearest to it. With touching spheres as the atoms, it would be −0.008 meV per magnetic atom, in place of −0.009.", "In its projected form, r²SCAN sees the spin density only along the direction that is being tested, so a tilt of the spins away from that direction has no exchange field. Symmetry lets the spins cant when they lie along some of these directions. The projected form leaves out the energy of that canting, which can exceed the whole anisotropy, and reverse its sign.", "The finest k-mesh has 12,150 points. The directions' energies are summed on it by tetrahedra, which have no smearing but converge more slowly with the k-mesh. The density, the spin and orbital moments and the elements' shares have a Gaussian smearing of 0.1 eV. The PAW data and the cutoff, of 561 eV, are the defaults of the DFT code.", "The remaining notes are on the crystal's structure and ground state.", "The crystal lies 69 meV per atom above another structure of this formula, one built by analogy with a form of TaIr, in space group Pm-3m."]}, "run_times": {"this_property": ["r²SCAN single point (8 atoms, 450 k-points, spin-polarised): 38 s on 8 vCPUs (Intel Xeon).", "NumPy and SciPy, dipolar sum over the spin density: 3 s on 8 vCPUs (Intel Xeon).", "r²SCAN single point with force-theorem magnetic anisotropy, continued from the converged state, 2 runs (8 atoms, 450 k-points, spin-polarised): 7.7 min (3,600-point k-mesh for the non-self-consistent bands) and 17 min (12,150-point k-mesh for the non-self-consistent bands) on 8 vCPUs (Intel Xeon).", "Together these used 3.3 vCPU-hours."]}}